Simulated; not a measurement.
{"formula": "LiTiCoSi", "space_group": "F-43m", "property": "band gap", "method": {"name": "HSE06, without phonons or spin–orbit coupling, but for the values that name the coupling", "program": "dft", "known_error": "In our tests on eight compounds of Cr, Fe, Co or Ni without moments, HSE06's gap was always wider than the measured one, by 0.5 to 2.3 eV, about as much as it lay above plain r²SCAN's."}, "structure": {"cell": {"a": 5.701}, "sites": [["Li", "4a", 0, 0, 0], ["Ti", "4c", 0.25, 0.25, 0.25], ["Co", "4b", 0.5, 0.5, 0.5], ["Si", "4d", 0.75, 0.75, 0.75]], "relaxed_in": "r²SCAN", "starting_structure": "a calculated one from the Open Quantum Materials Database"}, "values": {"band_gap_eV": 1.99, "gap_type": "indirect", "valence_top_at": "L", "conduction_bottom_at": "X", "least_direct_gap_eV": 2.42, "least_direct_gap_at": "W", "band_gap_with_spin_orbit_eV": 1.96}, "ground_state": {"method": "r²SCAN", "program": "dft", "energy_above_hull_meV_per_atom": 0, "band_gap_eV": 1.52, "magnetic_order": "none"}, "notes_on_the_results": {"notes": ["The gap with spin–orbit coupling is HSE06's, less the 0.03 eV that the coupling takes from the gap in r²SCAN on this structure."]}, "run_times": {"this_property": ["HSE06 single point with band energies (4 atoms, 6×6×6 k-mesh, bands at 3 k-points): 7 s on 16 vCPUs (AMD EPYC).", "r²SCAN+SOC single point with band energies (4 atoms, 6×6×6 k-mesh, with a search for the band edges over many further k-points): 8 s on 4 vCPUs (AMD EPYC).", "Together these used 2.4 vCPU-minutes.", "Of these, the runs added for a study of the band edges with spin–orbit coupling (methods run: r²SCAN+SOC) used 32 vCPU-seconds.", "A calculation may also rest on runs that weren't added for it."]}}